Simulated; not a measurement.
{"formula": "CuAg2Au5", "space_group": "I4/mmm", "property": "relaxed structure and formation energy", "method": {"name": "r²SCAN", "program": "dft", "known_error": "On alloys and other crystals with few anions or none in our tests, it missed measured formation enthalpies by 0.05 eV per atom and volumes by 1.5% on average. Its competing phases and elements may have used any of our builds. Put on one zero, their energies agreed within 0.13 meV per atom in nine of ten, but about one magnetic run in fifty ended in another state."}, "notes": ["A learned potential took the relaxation's first steps, and DFT finished it. No distortion of lower symmetry was looked for, except any that an order of spins or orbitals brings, so the crystal may be unstable against one.", "The values with spin–orbit coupling rest on a further run, with no atom moved. All the others leave it out.", "The hull is built from a list of measured and predicted phases of these elements, in the same method. Most of those were relaxed by a learned potential and then loosely by DFT, which in a few left the potential's cell as it was.", "In our tests the cohesive energies of 22 transition metals missed by 0.4 eV per atom on average, and a compound carries its elements' errors in proportion.", "The states at the Fermi level are averaged over about 0.1 eV.", "A label such as Au1 counts that element's sites, in the structure's order.", "The formation energy is relative to fcc Cu, fcc Ag and fcc Au.", "Our list of phases has no other structure of this formula, so none was compared."], "structure": {"cell": {"a": 4.044, "c": 16.386}, "sites": [["Cu", "2a", 0, 0, 0], ["Ag", "4e", 0, 0, 0.2506], ["Au", "2b", 0, 0, 0.5], ["Au", "8g", 0, 0.5, 0.1212]], "relaxed_in": "r²SCAN", "before_relaxation": {"source": "a calculated one from the Alexandria database", "space_group": "I4/mmm", "cell": {"a": 4.155, "c": 16.129}, "sites": [["Cu", "2a", 0, 0, 0], ["Ag", "4e", 0, 0, 0.2504], ["Au", "2b", 0, 0, 0.5], ["Au", "8g", 0, 0.5, 0.121]]}}, "values": {"formation_energy_eV_per_atom": -0.046, "energy_above_hull_meV_per_atom": 18, "cohesive_energy_eV_per_atom": 3.39, "band_gap_eV": 0.0, "states_at_fermi_level_per_eV_per_atom": 0.26, "unenhanced_sommerfeld_coefficient_mJ_per_K2_per_mol_of_atoms": 0.61, "density_g_per_cm3": 15.66, "volume_Å3_per_atom": 16.75, "magnetic_order": "none", "formation_energy_with_spin_orbit_eV_per_atom": -0.051, "band_gap_with_spin_orbit_eV": 0.0, "states_at_fermi_level_with_spin_orbit_per_eV_per_atom": 0.26, "dimensions_of_bonding": 3, "is_polar": false, "nearest_neighbours_Å": {"Au–Au": 2.83, "Cu–Au": 2.83, "Ag–Ag": 2.86}, "neighbours": {"Cu": "12 Au (8 at 2.83 and 4 at 2.86 Å) [cuboctahedron]", "Ag": "4 Ag at 2.86 Å and 8 Au (4 at 2.92 and 4 at 2.93 Å) [cuboctahedron]", "Au1": "8 Au at 2.83 Å and 4 Cu at 2.86 Å [cuboctahedron]", "Au2": "2 Cu at 2.83 Å, 6 Au (2 at 2.83 and 4 at 2.86 Å) and 4 Ag (2 at 2.92 and 2 at 2.93 Å) [cuboctahedron]"}, "lowest_mixture_of_other_formulas": [{"formula": "AgAu3", "space_group": "Pm-3m", "share_of_atoms": 0.5, "formation_energy_eV_per_atom": -0.06, "structure_is_from": "the Materials Project"}, {"formula": "CuAgAu2", "space_group": "P4/mmm", "share_of_atoms": 0.5, "formation_energy_eV_per_atom": -0.069, "structure_is_from": "Alexandria"}], "energy_above_that_mixture_meV_per_atom": 18}, "notes_on_the_results": {"notes": ["No lower state came from starting with parallel spins."]}, "run_times": {"relaxation_and_ground_state": ["The learned potential PET-MAD, first guess at the structure, which DFT may not use (8 atoms): 11 s on 4 vCPUs (AMD EPYC).", "r²SCAN single point, 5 runs (8 atoms): from 6 s (243 k-points, light settings) to 13 s (675 k-points) on 4 vCPUs (AMD EPYC), summing to 48 s.", "r²SCAN relaxation, 2 runs (8 atoms): 7 s (400 k-points, 5 steps) and 8 s (675 k-points, 4 steps) on 16 vCPUs (AMD EPYC).", "r²SCAN single point with band energies (8 atoms, 400 k-points, bands at 157 k-points): 22 s on 4 vCPUs (AMD EPYC).", "r²SCAN single point with density of states (8 atoms, 147 k-points, 1,176-point k-mesh for the density of states): 14 s on 4 vCPUs (AMD EPYC).", "r²SCAN+SOC single point with density of states (8 atoms, 147 k-points, 1,176-point k-mesh for the density of states): 17 s on 16 vCPUs (AMD EPYC).", "Together these used 15 vCPU-minutes."]}}